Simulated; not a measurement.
{"formula": "RbNb3O6(TeO3)2", "space_group": "Pbcm", "property": "band gap", "method": {"name": "HSE06, without phonons or spin–orbit coupling, but for the values that name the coupling", "program": "dft", "known_error": "In our tests on 25 oxides of early transition metals to which it gave 2 to 4 eV, HSE06 missed the measured gap, mostly an edge of absorption, by 0.4 eV on average, and was usually too wide."}, "notes": ["The change that spin–orbit coupling makes to the gap is from HSE06 made self-consistent with it.", "Coordinates of k are in the reciprocal axes of the conventional cell."], "structure": {"cell": {"a": 4.029, "b": 14.983, "c": 17.573}, "sites": [["Rb", "4d", 0.2207, 0.0752, 0.25], ["Nb", "4d", 0.2416, 0.7936, 0.25], ["Nb", "8e", 0.2358, 0.6506, 0.0696], ["Te", "8e", 0.3816, 0.0872, 0.5968], ["O", "4c", 0.7029, 0.25, 0], ["O", "4d", 0.2067, 0.2997, 0.25], ["O", "8e", 0.21, 0.1466, 0.068], ["O", "8e", 0.2867, 0.5677, 0.5234], ["O", "8e", 0.2945, 0.7077, 0.1679], ["O", "8e", 0.2978, 0.6046, 0.6736], ["O", "8e", 0.2993, 0.5306, 0.1274]], "relaxed_in": "r²SCAN", "starting_structure": "a calculated one from the Materials Project"}, "values": {"band_gap_eV": 3.86, "gap_type": "indirect", "valence_top_at": "zone-boundary point k = (0.5, 0, 0.5)", "conduction_bottom_at": "Γ", "least_direct_gap_eV": 3.94, "least_direct_gap_at": "zone-boundary point k = (0.5, 0, 0)", "band_gap_with_spin_orbit_eV": 3.85, "least_direct_gap_with_spin_orbit_eV": 3.94}, "ground_state": {"method": "r²SCAN", "program": "dft", "energy_above_hull_meV_per_atom": 0, "band_gap_eV": 2.95, "band_gap_with_spin_orbit_eV": 2.94, "magnetic_order": "none"}, "run_times": {"this_property": ["HSE06 single point with band energies, 2 runs (72 atoms): 23 s (4 k-points, bands at 1 k-point) and 51 s (6 k-points, bands at 8 k-points) on 32 vCPUs (AMD EPYC).", "HSE06+SOC single point with band energies (72 atoms, 4 k-points, bands at 1 k-point): 2.6 min on 32 vCPUs (AMD EPYC).", "Together these used 2.1 vCPU-hours."]}}